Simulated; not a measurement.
{"molecule": "Nb(NMe2)4", "what": "How tetrakis(dimethylamido)niobium ionises, takes up an electron and breaks into ions, in the gas", "formula": "C8H24N4Nb", "ligands": {"NMe2": "dimethylamido"}, "about": "Each species is calculated as one molecule in vacuum, in its lowest form found. Molecules are chosen to fill series, and some have never been made.", "series": ["The ions of M(NMe2)4, in the gas", "The ions of NbX4, in the gas", "The ions of Nb(NMe2)ₙ, in the gas", "Ions by the loss of NMe2 from M(NMe2)4, in the gas", "Ions by the loss of X from NbX4, in the gas", "Ions by the loss of NMe2 from Nb(NMe2)ₙ, in the gas"], "method": {"program": "PySCF 2.15.1, with density fitting. Our own code converges most of its orbitals, by direct minimisation, moves the atoms, and does some of its sums in a faster order.", "structures": "Relaxed in ωB97X-D3(BJ) and def2-TZVP (def2-SVP on C and H past 12 atoms), with core potentials beyond Kr, and with diffuse s and p functions for an anion. Differences of its forces gave the harmonic vibrations. Hirshfeld's charges and spins rest on spherical, spin-restricted Hartree–Fock atoms in their ground configurations, with fractional fillings.", "search": "A neutral's shapes, conformers and spins were searched with the learned potential OrbMol-v2, and then with DFT. Each ion was relaxed in its likely spins, first in def2-SVP, from the neutral's structure, from forms that the potential proposed and, with up to 8 atoms, from stretched and bent ones. NMe2⁺ also started with a hydrogen moved on to the radical's N, O or S. An ion is given in the lowest form that any start reached, even if its bonds changed. Other isomers weren't searched for, and may lie lower.", "energies": "Differences of single points on those structures, with all electrons and scalar relativity (X2C), in x2c-TZVPPall with diffuse s, p and d functions (on H, x2c-TZVPall with a diffuse s). Each electronic state is the lowest found in ωB97X-D3(BJ), and the other methods start from it. Open shells are unrestricted, and so is a singlet where that was found to lower it. The main method is ωB97M-V, whose VV10 term is added after convergence, and B2GP-PLYP is a double hybrid. Each species has the spin that is lowest in ωB97M-V, unless all three other functionals put another lower. PBE0, and r²SCAN more so, tend to spread a hole or an extra electron too widely, which makes such ions too stable. An anion counts only if it holds its electron, in ωB97M-V and at its own structure, since the energy of one that doesn't depends on the basis.", "shared_terms": "Every method's value includes the same spin–orbit shift, from two-component X2C with Boettger's screening, in a split-valence basis, with 30% exact and 70% non-collinear Slater exchange, whose spin part is scaled where a transition metal's spin would otherwise change. In tests that scaling itself lowered a state by up to 0.14 eV (2% of an ionisation energy), and which states had it isn't recorded. The shift can also miss much of a degenerate level's lowering, which matters most in small radicals of heavy metals. Adiabatic values and thresholds are for 0 K, with the same unscaled zero-point energies. Vertical ones have none. An affinity is positive where the anion lies below the neutral.", "neutrals_whose_search_was_refined_in_PBE0-D3(BJ)_in_dft": ["Nb(NMe2)4", "Nb(NMe2)3", "NMe2"]}, "checks_against_measurements": ["On 24 measured vertical ionisation energies of transition metals' compounds (d⁰ and d¹⁰ halides and oxides, metallocenes and two carbonyls), ωB97M-V is off by a mean of 0.22 eV (2.3%), which passes the limit of 5% that was set beforehand, as do its trends. It had no case like this one, so this counts as unchecked.", "On 23 measured adiabatic ionisation energies of transition metals' compounds (small oxides, carbonyls, Cp compounds and three monofluorides), ωB97M-V is off by a mean of 0.22 eV (2.9%), which passes the limit of 5% that was set beforehand, as do its trends. It had no case like this one, so this counts as unchecked.", "On 36 measured adiabatic electron affinities of transition metals' compounds (mostly oxides and carbonyls, with only two halides), ωB97M-V is off by a mean of 0.20 eV (9.8%), which passes the limit of 12% that was set beforehand, as do its trends. It had no case like this one, so this counts as unchecked.", "On 14 measured vertical detachment energies (two thirds of them of metal halides' closed-shell anions), ωB97M-V is off by a mean of 0.13 eV (2.7%), but that is too few to judge. It gave no value for 1 more. Its mean signed error is -2.0%, and its largest is 0.22 eV. Its differences between related molecules are 17% off, and 5 of the 5 that are clearly not zero have the right sign. The other methods' mean errors are PBE0-D3(BJ) 11.1% on 14, r²SCAN-D4 15.0% on 14, B2GP-PLYP-D3(BJ) 5.4% on 14, CCSD(T) 1.2% on 14.", "On 16 measured thresholds of dissociative ionisation (of halomethanes, three hydrides and three carbonyls), ωB97M-V is off by a mean of 0.25 eV (2.1%), which passes the limit of 3% that was set beforehand, as do its trends. It had no case like this one, so this counts as unchecked.", "Vertical affinities and the other thresholds have no check of their own."], "check_of_the_search": "120 of these molecules, of up to 25 atoms, were drawn at random and calculated again from other starts, with twice the search. Of 63 main-group ones, 59 kept their ionisation energies and adiabatic affinity within 0.05 eV (about 0.5% of an ionisation energy), and in 1 a value changed by over 0.2 eV or only one search found the ion. Of 57 with a transition metal, 54 kept their ionisation energies and adiabatic affinity within 0.05 eV (about 0.5% of an ionisation energy), and in none a value changed by over 0.2 eV or only one search found the ion.", "check_in_a_second_code": "Psi4 1.11 repeated ωB97M-V's single points for 56 small molecules drawn at random, from its own first guess and with no search for the electronic state. Of 99 adiabatic ionisation energies and affinities, 88 agree within 0.02 eV (about 0.2% of an ionisation energy, or 1% of an affinity), and 9 differ by over 0.1 eV. In 8 of those Psi4's total energies are the higher, as they would be if it stopped in a higher state. The median difference is 0.3 meV. ", "doubts": ["Some of these results are doubtful; see the notes after them."], "ionisation": {"vertical_ionisation_energy": {"eV": {"ωB97M-V": 5.73, "PBE0-D3(BJ)": 5.61, "r²SCAN-D4": 5.43, "B2GP-PLYP-D3(BJ)": 5.39}, "agreement": "They agree on its sign, and span 0.34 eV (6% of ωB97M-V's).", "of_which_eV": {"spin–orbit": 0.0}}, "adiabatic_ionisation_energy": {"eV": {"ωB97M-V": 4.98, "PBE0-D3(BJ)": 4.85, "r²SCAN-D4": 4.7, "B2GP-PLYP-D3(BJ)": 4.65}, "agreement": "They agree on its sign, and span 0.33 eV (7% of ωB97M-V's).", "of_which_eV": {"zero-point": 0.08, "spin–orbit": 0.0}}, "the_ion's_relaxation_from_the_neutral's_structure_in_ωB97M-V_eV": -0.83, "the_orbital_that_is_emptied_in_ωB97M-V": {"percent_on": {"Nb 4d": 90, "C 2p": 5}, "rms_radius_Å": 1.4, "without_that_electron_it_is_a": "singlet"}}, "attachment": {"adiabatic_electron_affinity": {"eV": {"ωB97M-V": -0.25, "PBE0-D3(BJ)": -0.31, "r²SCAN-D4": -0.22, "B2GP-PLYP-D3(BJ)": -0.37}, "agreement": "They agree on its sign, and span 0.15 eV (60% of ωB97M-V's).", "of_which_eV": {"zero-point": 0.17, "spin–orbit": 0.0}}, "anion's_vertical_detachment_energy": {"eV": {"ωB97M-V": 0.22, "PBE0-D3(BJ)": 0.08, "r²SCAN-D4": 0.06, "B2GP-PLYP-D3(BJ)": 0.08}, "agreement": "They agree on its sign, and span 0.16 eV (73% of ωB97M-V's).", "of_which_eV": {"spin–orbit": 0.0}}, "the_extra_electron's_orbital_in_the_relaxed_anion_in_ωB97M-V": {"percent_on": {"Nb 4d": 82, "Nb 5s": 10, "C 2p": 4}, "rms_radius_Å": 1.8, "without_that_electron_it_is_a": "doublet"}, "notes": ["At the neutral's structure, Nb(NMe2)4⁻ isn't bound in these calculations, so no vertical affinity is given.", "In ωB97M-V the anion lies above the neutral and a free electron, so it's at best metastable."]}, "breaking": {"a_threshold_is": "The least energy that an electron has to bring, for two parts at rest in their lowest forms. An ion can appear later than that, since no barrier or rate of breaking is calculated, and attachment happens only at the molecule's resonances, which aren't calculated either. A negative threshold means that the step gives out energy. To break a bond into neutrals or an ion pair, an electron usually has to excite the molecule first, which can take several eV more than the energy given. Only the breaks that are listed were calculated, and another, such as one within a ligand or the loss of H2 or HX, may need less.", "breaks": [{"parts": [{"species": "Nb(NMe2)3", "name": "tris(dimethylamido)niobium", "spins": {"Nb(NMe2)3": "triplet", "Nb(NMe2)3⁺": "doublet", "Nb(NMe2)3⁻": "quartet"}, "in_ωB97M-V_eV": {"adiabatic ionisation energy": 5.11, "adiabatic electron affinity": 0.22}}, {"species": "NMe2", "name": "dimethylaminyl radical", "spins": {"NMe2": "doublet", "NMe2⁺": "singlet", "NMe2⁻": "singlet"}, "in_ωB97M-V_eV": {"adiabatic ionisation energy, to NMe2⁺ (rearranged)": 5.76, "adiabatic electron affinity": 0.47}, "notes": ["NMe2⁺ has 1 stretched or broken C–H bond (1.97 Å) and 1 new N–H contact at a bonding distance (1.02 Å).", "In the search's def2-SVP, the lowest form with the neutral's bonds is a triplet 3.2 eV higher, which may not be a minimum."]}], "thresholds": [{"bond dissociation energy at 0 K": "Nb(NMe2)4 → Nb(NMe2)3 + NMe2", "eV": {"ωB97M-V": 3.58, "PBE0-D3(BJ)": 3.45, "r²SCAN-D4": 3.33, "B2GP-PLYP-D3(BJ)": 3.7}, "agreement": "They agree on its sign, and span 0.37 eV (10% of ωB97M-V's).", "of_which_eV": {"zero-point": -0.13, "spin–orbit": 0.0}}, {"dissociative ionisation": "e⁻ + Nb(NMe2)4 → Nb(NMe2)3⁺ + NMe2 + 2 e⁻", "eV": {"ωB97M-V": 8.69, "PBE0-D3(BJ)": 8.52, "r²SCAN-D4": 8.29, "B2GP-PLYP-D3(BJ)": 8.58}, "agreement": "They agree on its sign, and span 0.40 eV (5% of ωB97M-V's).", "of_which_eV": {"zero-point": -0.04, "spin–orbit": 0.0}, "dissociation_energy_of_Nb(NMe2)4⁺_into_these_in_ωB97M-V_eV": 3.7}, {"dissociative ionisation": "e⁻ + Nb(NMe2)4 → Nb(NMe2)3 + NMe2⁺ (rearranged) + 2 e⁻", "eV": {"ωB97M-V": 9.33, "PBE0-D3(BJ)": 9.34, "r²SCAN-D4": 9.32, "B2GP-PLYP-D3(BJ)": 9.43}, "agreement": "They agree on its sign, and span 0.11 eV (1% of ωB97M-V's).", "of_which_eV": {"zero-point": 0.01, "spin–orbit": 0.0}, "dissociation_energy_of_Nb(NMe2)4⁺_into_these_in_ωB97M-V_eV": 4.35}, {"dissociative attachment": "e⁻ + Nb(NMe2)4 → Nb(NMe2)3⁻ + NMe2", "eV": {"ωB97M-V": 3.36, "PBE0-D3(BJ)": 3.18, "r²SCAN-D4": 3.1, "B2GP-PLYP-D3(BJ)": 3.57}, "agreement": "They agree on its sign, and span 0.47 eV (14% of ωB97M-V's).", "of_which_eV": {"zero-point": -0.26, "spin–orbit": 0.0}, "dissociation_energy_of_Nb(NMe2)4⁻_into_these_in_ωB97M-V_eV": 3.11}, {"dissociative attachment": "e⁻ + Nb(NMe2)4 → Nb(NMe2)3 + NMe2⁻", "eV": {"ωB97M-V": 3.11, "PBE0-D3(BJ)": 3.05, "r²SCAN-D4": 2.93, "B2GP-PLYP-D3(BJ)": 3.24}, "agreement": "They agree on its sign, and span 0.31 eV (10% of ωB97M-V's).", "of_which_eV": {"zero-point": -0.21, "spin–orbit": 0.0}, "dissociation_energy_of_Nb(NMe2)4⁻_into_these_in_ωB97M-V_eV": 2.86}, {"ion pair": "e⁻ + Nb(NMe2)4 → Nb(NMe2)3⁺ + NMe2⁻ + e⁻", "eV": {"ωB97M-V": 8.22, "PBE0-D3(BJ)": 8.12, "r²SCAN-D4": 7.89, "B2GP-PLYP-D3(BJ)": 8.11}, "agreement": "They agree on its sign, and span 0.33 eV (4% of ωB97M-V's).", "of_which_eV": {"zero-point": -0.11, "spin–orbit": 0.0}}]}], "notes": ["In ωB97M-V the lowest dissociative ionisation here is e⁻ + Nb(NMe2)4 → Nb(NMe2)3⁺ + NMe2 + 2 e⁻, at 8.69 eV. It's the lowest in the other methods too.", "In ωB97M-V the lowest dissociative attachment here is e⁻ + Nb(NMe2)4 → Nb(NMe2)3 + NMe2⁻, at 3.11 eV. It's the lowest in the other methods too."]}, "structures": [{"species": "Nb(NMe2)4", "spin": "doublet", "⟨S²⟩_in_ωB97M-V": 0.75, "in_ωB97X-D3(BJ)": {"parts": [{"part": "Nb", "count": 1, "Hirshfeld_charge_e": 0.73, "Hirshfeld_spin": 0.83}, {"part": "NMe2", "count": 4, "distances_Å": {"Nb–N": 1.99}, "Hirshfeld_charge_e": -0.18, "Hirshfeld_spin": 0.04}], "angles_degrees": {"N–Nb–N": [109, 110]}, "zero_point_energy_eV": 8.923, "atoms_Å": "Nb 0.000 0.000 0.000; C 1.013 2.756 0.764; N 0.050 1.704 1.028; C -0.641 1.883 2.290; H 1.541 2.563 -0.184; H 0.521 3.745 0.678; H 1.774 2.835 1.566; H 0.061 1.931 3.146; H -1.334 1.045 2.469; H -1.237 2.817 2.299; C -2.071 -2.215 -0.058; N -1.815 -0.803 0.152; C -3.030 -0.011 0.170; H -1.122 -2.774 -0.101; H -2.618 -2.402 -1.004; H -2.676 -2.646 0.764; H -3.695 -0.305 1.007; H -2.788 1.057 0.296; H -3.611 -0.120 -0.767; C 0.930 -0.634 -2.818; N 0.422 0.375 -1.909; C -0.029 1.571 -2.595; H 1.820 -0.273 -3.370; H 0.174 -0.934 -3.571; H 1.227 -1.537 -2.260; H -0.439 2.295 -1.873; H 0.802 2.069 -3.134; H -0.819 1.349 -3.341; C 1.090 -2.111 1.887; N 1.343 -1.275 0.729; C 2.746 -1.238 0.363; H 1.358 -3.168 1.693; H 1.669 -1.781 2.773; H 0.021 -2.082 2.154; H 2.899 -0.566 -0.497; H 3.384 -0.878 1.194; H 3.117 -2.242 0.073"}}, {"species": "Nb(NMe2)4⁺", "spin": "singlet", "spins_relaxed": ["singlet", "triplet"], "starts_relaxed": {"by the learned potential": 38, "by DFT": 3}, "in_ωB97X-D3(BJ)": {"parts": [{"part": "Nb", "count": 1, "Hirshfeld_charge_e": 0.88}, {"part": "NMe2", "count": 4, "distances_Å": {"Nb–N": 1.931}, "Hirshfeld_charge_e": 0.03}], "angles_degrees": {"N–Nb–N": [107, 108, 109, 110, 111]}, "zero_point_energy_eV": 9.003, "atoms_Å": "Nb 0.000 0.000 0.000; C 0.758 -0.622 -2.906; N 0.512 -1.052 -1.536; C 0.820 -2.461 -1.293; H 1.820 -0.753 -3.174; H 0.499 0.440 -3.029; H 0.149 -1.213 -3.611; H 0.189 -3.109 -1.925; H 1.878 -2.681 -1.516; H 0.627 -2.729 -0.241; C -2.749 -1.396 -0.175; N -1.847 -0.398 0.381; C -2.484 0.546 1.299; H -3.560 -0.916 -0.750; H -2.200 -2.073 -0.844; H -3.207 -1.993 0.631; H -2.900 0.017 2.173; H -1.752 1.283 1.675; H -3.299 1.099 0.801; C 1.180 2.846 0.136; N 0.238 1.875 -0.405; C -0.763 2.449 -1.303; H 0.653 3.621 0.718; H 1.732 3.344 -0.679; H 1.905 2.351 0.796; H -0.281 2.895 -2.189; H -1.463 1.673 -1.658; H -1.352 3.231 -0.794; C 2.484 -0.478 1.277; N 1.047 -0.471 1.548; C 0.678 -0.929 2.879; H 2.689 -0.143 0.243; H 2.907 -1.490 1.392; H 3.016 0.209 1.957; H 1.150 -0.297 3.651; H -0.412 -0.885 3.007; H 1.007 -1.971 3.040"}}, {"species": "Nb(NMe2)4⁻", "spin": "singlet", "spins_relaxed": ["singlet", "triplet"], "electronic_energies_of_other_low_spins_over_this_one_eV": {"triplet": {"ωB97M-V": 0.05, "PBE0-D3(BJ)": 0.05, "r²SCAN-D4": 0.1, "B2GP-PLYP-D3(BJ)": 0.16}}, "starts_relaxed": {"by the learned potential": 68, "by DFT": 6}, "in_ωB97X-D3(BJ)": {"parts": [{"part": "Nb", "count": 1, "Hirshfeld_charge_e": 0.55}, {"part": "NMe2", "count": 4, "distances_Å": {"Nb–N": 2.035}, "Hirshfeld_charge_e": -0.39}], "angles_degrees": {"N–Nb–N": [99, 133]}, "zero_point_energy_eV": 8.758, "atoms_Å": "Nb 0.000 0.000 0.000; C 1.804 2.108 0.733; N 0.421 1.754 0.942; C -0.285 2.688 1.763; H 2.297 1.347 0.096; H 1.927 3.086 0.214; H 2.386 2.158 1.681; H 0.161 2.791 2.782; H -1.329 2.357 1.886; H -0.305 3.717 1.328; C -1.440 -2.293 -0.952; N -1.697 -1.113 -0.163; C -3.052 -1.011 0.278; H -0.378 -2.314 -1.268; H -2.052 -2.333 -1.882; H -1.625 -3.238 -0.391; H -3.364 -1.870 0.920; H -3.181 -0.089 0.869; H -3.781 -0.976 -0.567; C 1.031 0.356 -3.039; N 0.168 0.621 -1.930; C -0.905 1.532 -2.246; H 1.526 1.278 -3.431; H 0.494 -0.100 -3.906; H 1.824 -0.344 -2.731; H -1.542 1.691 -1.353; H -0.542 2.537 -2.561; H -1.573 1.152 -3.052; C 0.527 -1.360 2.468; N 1.106 -1.263 1.150; C 2.287 -2.052 0.990; H 0.210 -2.396 2.727; H 1.217 -1.012 3.270; H -0.380 -0.726 2.531; H 2.676 -1.933 -0.034; H 3.100 -1.761 1.698; H 2.106 -3.142 1.158"}}], "notes_on_the_results": {"doubts": ["The triplet of Nb(NMe2)4⁻ lies too close to its singlet to be sure of its spin.", "The doublet of Nb(NMe2)3⁻ lies too close to its quartet to be sure of its spin."]}, "run_times": ["ωB97X-D3(BJ) relaxations of a neutral species, with its vibrations, and its single points in four functionals and with spin–orbit coupling, and its ions at that structure, its Hartree–Fock orbitals and its dipole in small fields, in PySCF, 2 runs (28 to 37 atoms): 3,112 to 4,546 s each on 16 vCPUs (AMD EPYC).", "search over the ions' shapes, conformers and spins, with the learned potential OrbMol-v2, 3 runs (9 to 37 atoms): 78 to 493 s each on 4 vCPUs (AMD EPYC).", "ωB97X-D3(BJ) relaxations of a cation, with its vibrations, and its single points in four functionals and with spin–orbit coupling, in PySCF, 2 runs (28 to 37 atoms): 2,024 to 2,981 s each on 16 vCPUs (AMD EPYC).", "ωB97X-D3(BJ) relaxations of an anion, with its vibrations, and its single points in four functionals and with spin–orbit coupling, in PySCF, 2 runs (28 to 37 atoms): 3,406 to 5,772 s each on 16 vCPUs (AMD EPYC).", "ωB97X-D3(BJ) relaxations of a neutral species, with its vibrations, and its single points in four functionals and with spin–orbit coupling, and its ions at that structure, its Hartree–Fock orbitals and its dipole in small fields, in PySCF (9 atoms): 333 s on 4 vCPUs (AMD EPYC).", "ωB97X-D3(BJ) relaxations of a cation, with its vibrations, and its single points in four functionals and with spin–orbit coupling, in PySCF (9 atoms): 185 s on 4 vCPUs (Intel Xeon).", "ωB97X-D3(BJ) relaxations of an anion, with its vibrations, and its single points in four functionals and with spin–orbit coupling, in PySCF (9 atoms): 236 s on 4 vCPUs (AMD EPYC)."]}